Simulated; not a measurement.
{"formula": "YGaF6", "space_group": "Fm-3m", "property": "dielectric response", "method": {"name": "r²SCAN perturbation theory, at 0 K", "program": "dft", "known_error": "In our tests against measurements, in r²SCAN, electronic permittivities of main-group and closed-shell compounds were typically 4% too high (65 crystals)."}, "notes": ["The indices and the reflectance, at normal incidence, hold well below the gap and above the vibrations, and the polarisability is by Clausius and Mossotti's relation.", "Tensors have x along a and y in the plane of a and b, and a Born tensor is that of the atom at its site's listed position, with a row for each direction of the field.", "The listed frequencies are harmonic, at Γ and transverse, with each degenerate set given once, and a negative one is imaginary. Stability away from Γ wasn't calculated.", "The remaining notes are on the crystal's structure and ground state.", "The gap of a halide in r²SCAN is typically 25 to 35% too narrow, by our tests."], "caution": "Some of these results are doubtful; see the notes after them.", "values": {"static_permittivity": null, "electronic_permittivity": 1.97, "ionic_permittivity": null, "refractive_index": 1.4, "principal_refractive_indices": [1.402, 1.402, 1.402], "birefringence": 0.0, "reflectance_below_the_gap": 0.028, "electronic_polarisability_Å3_per_formula_unit": 7.75, "static_permittivity_tensor": null, "electronic_permittivity_tensor": [[1.97, 0, 0], [0, 1.97, 0], [0, 0, 1.97]], "born_charges_e": [{"site": "Y", "mean": 3.68}, {"site": "Ga", "mean": 3.29}, {"site": "F", "mean": -1.16, "tensor": [[-2.11, 0, 0], [0, -0.68, 0], [0, 0, -0.68]]}], "infrared_active_frequencies_cm-1": [191, 305, 522], "permittivity_that_each_adds": null, "other_optical_frequencies_cm-1": [-31, 154, 259, 456, 653], "highest_polar_longitudinal_frequency_cm-1": 634}, "structure": {"cell": {"a": 8.111}, "sites": [["Y", "4a", 0, 0, 0], ["Ga", "4b", 0.5, 0.5, 0.5], ["F", "24e", 0.2675, 0, 0]], "relaxed_in": "r²SCAN", "starting_structure": "a calculated one from the Alexandria database"}, "ground_state": {"method": "r²SCAN", "program": "dft", "energy_above_hull_meV_per_atom": 43, "magnetic_order": "none"}, "notes_on_the_results": {"notes": ["The static permittivity is too unsure to count as a result. A vibration at Γ is imaginary, at 31i cm⁻¹, so in r²SCAN the crystal would distort, unless zero-point motion or heat holds it. The ions' response holds only at a minimum. Moving the atoms along the vibration at 31i cm⁻¹ would lower the space group to I4/m, R-3 or C2/m, or further, depending on how its components are combined. As calculated, the static permittivity would be 5.66.", "The lowest optical vibration's kinetic energy is 100% F, and the highest one's 100% F.", "The structure's symmetry forbids piezoelectricity."]}, "run_times": {"this_property": ["r²SCAN DFPT Γ-point phonons, permittivity and Born charges with their ground state (8 atoms, 4×4×4 k-mesh, further k-points of its own for the field's response): 34 s on 4 vCPUs (Intel Xeon)."]}}